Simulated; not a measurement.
{"material": "amorphous Sn₆₅In₃₅ oxide", "nominal_atomic_percent": {"In": 12.39, "O": 64.6, "Sn": 23.01}, "how_its_cells_were_made": "The learned potential PET-MAD-S 1.6 cooled 6 melts of about 98 atoms (starting temperature 3500 to 3900 K) at 77 to 86 K/ps, with its pressure corrected to DFT's, to 45% of their starting temperature, and then to 300 K in a few ps. VASP, in r²SCAN+rVV10 without spin, then relaxed each glass's atoms and volume at 0 K. Springs kept the hot anions from pairing. So fast a quench leaves more disorder than a real glass has, and the composition may really crystallise or unmix.", "cell": "Number 2 of 6. One cell's values scatter about the glass's.", "atoms_in_the_cell": {"In": 12, "O": 64, "Sn": 23}, "structure": {"method": "A learned potential's quench, last relaxed in r²SCAN+rVV10 by our DFT code.", "cubic_cell_side_angstrom": 10.809, "positions_angstrom": {"In": [[4.33, 6.71, 3.14], [9.79, 3.68, 1.79], [7.61, 5.16, 6.45], [5.69, 0.67, 6.59], [6.7, 3.26, 2.93], [1.54, 8.56, 4.44], [7.24, 6.27, 1.27], [5.26, 1.42, 0.18], [2.93, 3.42, 3.03], [0.37, 1.71, 9.98], [3.3, 2.84, 8.38], [5.23, 9.53, 8.89]], "O": [[7.79, 4.28, 1.46], [0.39, 2.2, 1.2], [9.56, 5.94, 8.08], [10.14, 1.33, 5.41], [2.9, 7.68, 0.41], [7.81, 3.55, 7.82], [6.47, 4.07, 4.76], [1.79, 8.52, 8.7], [4.88, 3.1, 1.91], [4.15, 2.31, 4.45], [6.3, 0.63, 8.73], [7.33, 5.64, 9.98], [9.71, 4.01, 10.37], [9.6, 10.32, 0.03], [7.66, 10.18, 2.4], [5.22, 5.85, 1.45], [10.14, 10.71, 2.82], [5.53, 10.72, 4.45], [3.85, 10.76, 7.91], [1.43, 6.01, 7.66], [4.99, 2.51, 7.19], [5.79, 3.45, 10.12], [8.72, 10.71, 7.58], [8.46, 7.72, 0.43], [0.25, 8.26, 0.88], [2.87, 10.06, 5.33], [7.51, 1.5, 5.67], [2.85, 4.0, 6.55], [9.23, 1.81, 9.1], [7.22, 7.13, 7.41], [3.51, 2.41, 10.42], [5.93, 9.29, 6.76], [8.91, 5.04, 4.88], [2.05, 1.53, 6.82], [0.7, 0.09, 8.72], [7.9, 7.46, 2.97], [3.79, 5.01, 4.26], [2.18, 9.79, 2.83], [9.23, 7.71, 5.97], [5.45, 5.38, 6.77], [4.41, 7.64, 8.46], [1.7, 10.58, 0.36], [10.49, 3.4, 7.03], [0.69, 9.18, 6.33], [2.56, 4.75, 1.46], [3.63, 5.07, 9.4], [1.81, 1.59, 3.67], [7.34, 9.04, 9.17], [0.99, 6.06, 10.21], [0.57, 6.67, 5.27], [7.42, 1.59, 0.17], [1.38, 3.26, 9.15], [10.42, 8.26, 3.37], [1.24, 4.07, 4.38], [10.46, 5.61, 2.33], [9.9, 8.38, 8.71], [3.21, 7.28, 5.79], [4.85, 8.64, 2.46], [8.02, 9.71, 4.89], [8.57, 2.33, 3.03], [3.89, 0.6, 1.97], [2.24, 7.0, 3.11], [4.9, 10.12, 10.79], [5.78, 7.44, 4.65]], "Sn": [[0.93, 2.56, 5.62], [8.67, 0.65, 4.07], [9.57, 6.65, 4.09], [5.1, 7.33, 6.57], [3.66, 0.43, 3.95], [3.47, 9.51, 1.2], [2.73, 6.82, 9.28], [9.29, 9.02, 1.8], [0.04, 7.46, 7.16], [8.28, 7.2, 9.27], [1.28, 6.5, 1.39], [6.49, 9.07, 3.64], [4.28, 4.33, 0.32], [2.06, 10.36, 7.23], [2.19, 5.56, 5.52], [0.12, 4.7, 8.83], [0.43, 9.33, 9.99], [7.74, 3.56, 9.93], [4.77, 3.8, 5.71], [7.98, 9.04, 6.8], [1.04, 0.54, 2.12], [8.94, 1.98, 7.05], [8.07, 0.16, 9.61]]}}, "density": {"method": "The volume that VASP's r²SCAN+rVV10 gave after the learned potential's quench.", "known_error": "It was 4% from the measured density (root mean square) in 45 oxide glasses and dense films.", "g_per_cm3": 6.75}, "thermal_conductivity": {"method": "Calculated by the harmonic theory of Allen and Feldman, in r²SCAN+rVV10 without spin, by our plane-wave PAW DFT code. That relaxed the cell's atoms again at its volume, to 0.003 eV/Å, and found its force constants by perturbation theory, at 500 eV and Γ. They were interpolated to 4×4×4 wavevectors, with the long-ranged forces of the Born charges. A mode's diffusivity sums its couplings to the others by the heat flux, and we gave that sum's delta function a Gaussian's standard deviation of 1.1 meV, which is four spacings of the lower half of the modes. The modes have Bose–Einstein statistics, and the structure is frozen at every temperature. Anharmonicity, the long free paths of sound waves, any electrons' heat and a film's interfaces are left out.", "known_error": "It usually reads low, and it failed its check on films. For about 55 bulk oxide glasses at room temperature, it gave a median 0.8 of the measured value, and 0.65 to 1.1 for eight in ten. About a quarter of those were measured as diffusivities, which we multiplied by our own heat capacities. For 19 oxide and nitride films the median was 0.8 too, but that range was 0.5 to 1.6, and it predicted the changes between one laboratory's films no better than assuming none. In–Zn and In–Ga–Zn oxides read 0.45 to 0.75, and no oxide of Hf or Zr could be checked. Other temperatures are nearly unchecked, and the cold values can be much lower still, as Si₃N₄'s was at 100 K.", "at_300_k_w_per_m_k": 0.784, "along_x_y_and_z_at_300_k_w_per_m_k": [0.734, 0.835, 0.783], "by_temperature_w_per_m_k": {"100 K": 0.422, "150 K": 0.564, "200 K": 0.665, "250 K": 0.735, "300 K": 0.784, "400 K": 0.844, "500 K": 0.877, "600 K": 0.897}}, "dielectric_response": {"method": "Perturbation theory in r²SCAN+rVV10 by our DFT code, on a shifted 2×2×2 mesh, with the ions' part from the harmonic modes at Γ. One soft mode can dominate that part in a cell.", "known_error": "These weren't themselves checked against measurements. In 356 oxide cells both constants were a median 2% above those of a method in VASP, whose static constant erred by about 25% against measured oxides. That one was 1.6 to 1.8 times too high for five of nine films with much La or Zr, and only 0.4 to 0.6 of the four highest measured constants, those of Nb₂O₅, SrTa₂O₆, LaLuO₃ and a bismuth borate.", "electronic_dielectric_constant": 4.41, "static_dielectric_constant": 18.2, "mean_born_charges_e": {"In": 3.37, "O": -2.11, "Sn": 4.12}}, "run_times": ["r²SCAN+rVV10 relaxation, perturbation theory with a field and Allen–Feldman sums in our DFT code (99 atoms): 641 s on 16 vCPUs (AMD EPYC)."]}